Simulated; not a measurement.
{"formula": "ZrS2", "space_group": "P-3m1", "property": "the optical frequencies, with the atoms that move in each", "method": {"name": "lattice dynamics at Γ, starting from the crystal as relaxed in BEEF-vdW", "program": "VASP 6.6.1", "run_in": "BEEF-vdW", "as_run": ["VASP calculated the vibrations at Γ from displacements in BEEF-vdW, for the relaxed crystal."], "in_general": "The harmonic frequencies at the zone centre of the primitive cell are calculated in the ground state's own method and magnetic order, for a metal or an insulator. They leave out the longitudinal shift, anharmonicity and the rest of the zone, so they can't show that a crystal is stable. Against 15 or more crystals' measurements, r²SCAN's and HSE06's highest frequency was typically 2 or 3% off, more if soft. Our DFT code gives the force constants, or VASP the forces on displaced atoms, from which our own scripts take them. The scripts impose the crystal's symmetry and the acoustic sum rule, and find the modes."}, "notes": ["VASP calculated the vibrations at Γ from displacements in BEEF-vdW, for the relaxed crystal."], "values": {"lowest_optical_vibration_at_Γ_in_cm⁻¹": 139, "highest_vibration_at_Γ_without_the_longitudinal_shift_in_cm⁻¹": 317}, "structure": {"cell": {"a": 3.697, "c": 6.28}, "sites": [["Zr", "1a", 0, 0, 0], ["S", "2d", "1/3", "2/3", 0.2304]], "relaxed_in": "BEEF-vdW", "starting_structure": "a calculated one from the Materials Project"}, "notes_on_the_results": {"notes": ["Optical vibrations at Γ in cm⁻¹, each with the element that has the largest share of its kinetic energy: 139 (×2, 59% S), 243 (×2, 100% S), 309 (100% S), 317 (59% S). In a polar crystal these are the transverse frequencies.", "Each element's frequency in cm⁻¹, if one of its atoms moved in every primitive cell, all in step, with the other atoms held, as a root mean square over sites and directions: Zr 138 and S 222. That leaves out the forces between an atom and its own copies, the nearest 3.7 Å away, so an atom that moved alone could be far faster. The root mean square of all the frequencies at Γ, with the three acoustic ones as zero, is 198 cm⁻¹."]}, "run_times": {"this_calculation": ["VASP, BEEF-vdW forces in one displaced cell for Γ phonons, 4 runs (3 atoms, 243 k-points): 49 s to 1.8 min each on 16 vCPUs, summing to 4.5 min."]}}